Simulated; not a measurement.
{"title": "Diffusion of Si through HfN, by Hf vacancies", "series": ["Guests in HfN, on the Hf site", "Si in conducting nitrides, on a metal's site"], "method": "Plane-wave PAW DFT in our DFT code, in a neutral periodic cell of the ideal crystal, of fixed size, at 0 K, with no zero-point energy or spin–orbit coupling. The learned potentials PET-MAD-S 1.6 and PET-OMat-S 1.0 proposed starting structures, and give none of the values. r²SCAN relaxed them with quicker settings: a 2×2×2 k-mesh, a smearing of 0.2 eV, coarser grids, larger cores for a host's late metals, and plane waves that fade out around 390 eV. r²SCAN's energies are single points at those structures, on a 6×6×6 mesh (interpolated from a coarser one) with that cutoff at 510 eV and a search for lower electronic and magnetic states, and are extrapolated from a smearing of 0.1 eV to none. PBEsol, RPBE and optB86b-vdW gave single points on the coarse mesh, with spin only where r²SCAN has moments and with those structures stretched to each one's own lattice, and take r²SCAN's correction for the mesh. HSE06 did likewise at r²SCAN's lattice, for r²SCAN's lowest form and highest saddle alone, though a hybrid on so coarse a mesh is unreliable in a conductor.", "search": "As the barrier was high, each potential led a search of its own. In the one that is kept, the potential found 3 forms and tried 22 paths between them. Over both, r²SCAN made 9 relaxations, screened the saddles that could matter by single points, and made 8 climbing-image elastic bands, from bent starts. No saddle's vibrations were calculated. The search allows one vacancy, within 5.8 Å of the guest, and at most one host atom on a wrong site, so it leaves out clusters of vacancies. This is diffusion through the perfect lattice, while in a real film grain boundaries are often much faster.", "definitions": "The migration barrier is the highest saddle of the lowest path found on which the guest can travel without end, over the defect's lowest form. The pair has to travel as a whole, so the vacancy must also get round the guest, or leave it and come back. A binding energy is positive where the two attract. The activation energies are the highest saddle over the lone guest on its site, with and without the cost of making the vacancy, and hold at low temperature while few guests are paired. But where a vacancy costs less than the binding energy, most guests on these sites are paired in equilibrium, so the one with equilibrium vacancies counts from the pair, and equals the migration barrier. Clusters aren't allowed for. A guest that prefers another sort of site has to pay that difference too. A removed host atom goes to a reservoir at either of two limits. Each is where the host meets that pure element (hexagonal close-packed Hf; N₂ gas) or, if that comes first, where the other element's vacancies cost nothing. Each method has its own limits, which are named as in r²SCAN. These are outer bounds, which ignore antisites, the host's other compounds and any that the guest would form. A relaxation volume is by how much the defect would swell a free crystal, and directions are on the conventional cell's three axes.", "known_errors": "Against measurements, the main method's activation energies with equilibrium vacancies, taken at a pure element's chemical potential or midway between the two and not at these records' narrower limits, were 51% off on average (2.25 eV, and at worst 101% too high, for Mo in MoSi₂) for 10 cases in TiC, ZrC, NbC, NiAl, MoSi₂, TiSi₂, CoSi₂ and TiN, and 9 were too high. That misses our mark for the values. The other functionals erred alike. The cell's size and the search's limits explain a part. The rest, which wasn't tested, is probably that real samples are off stoichiometry, and diffuse by clusters of defects or along boundaries. So diffusion in a real film may be many decades faster. The barrier wasn't checked apart from the other terms. In tests, a final mesh 1.6 times as dense moved 9 barriers by 0.01 eV on average (0.4% of their size, and 0.03 eV at most), and 21 vacancies' formation energies by 0.03 eV on average (1.4% of their size, and 0.13 eV at most). Cells of twice the size moved 14 barriers by 0.09 eV on average (3.0% of their size, and 0.39 eV at most), and 12 vacancies' formation energies by 0.07 eV on average (2.3% of their size, and 0.29 eV at most). VASP in our DFT code's place moved 7 barriers by 0.01 eV on average (0.3% of their size, and 0.02 eV at most), and 4 vacancies' formation energies by 0.01 eV on average (0.3% of their size, and 0.02 eV at most). The search can miss a lower path or form. Of 53 routes that a test searched again, twice as hard and with other potentials, 4 ended with a saddle or a resting form over 0.1 eV lower, and 2 with one that much higher, by up to 23% of the barrier. Binding energies are less sure in proportion. The denser mesh moved 7 of them by 0.03 eV on average (9% of their size, and 0.06 eV at most), and the larger cells moved 10 by 0.04 eV (10%, and 0.14 eV at most).", "host": {"name": "HfN", "structure": "rock salt", "space_group": "Fm-3m (225)", "r²SCAN lattice constants, Å": [4.526, 4.526, 4.526], "r²SCAN bulk modulus, GPa": 282, "supercell": "128 sites, at least 12.8 Å from their images", "formation energy, eV per atom": {"r²SCAN": -1.88, "PBEsol": -1.88, "RPBE": -1.46, "optB86b-vdW": -1.88}, "r²SCAN mean Bader charges, e": {"Hf": 2.02, "N": -2.02}, "r²SCAN chemical potentials, in eV from the pure elements'": {"Hf-rich (where N vacancies cost nothing)": {"Hf": -0.43, "N": -3.33}, "N-rich (where Hf vacancies cost nothing)": {"Hf": -1.31, "N": -2.44}}}, "values": {"migration barrier, eV": {"r²SCAN": 2.65, "PBEsol": 3.08, "RPBE": 2.44, "optB86b-vdW": 2.85, "HSE06": 2.79}, "vacancy's formation energy, eV": {"against pure Hf": {"r²SCAN": 1.31, "PBEsol": 2.24, "RPBE": 1.14, "optB86b-vdW": 1.97}, "Hf-rich (where N vacancies cost nothing)": {"r²SCAN": 0.89, "PBEsol": 1.9, "RPBE": 0.77, "optB86b-vdW": 1.66}, "N-rich (where Hf vacancies cost nothing)": {"r²SCAN": 0.0, "PBEsol": 0.0, "RPBE": 0.0, "optB86b-vdW": 0.0}}, "activation energy with equilibrium vacancies, eV": {"Hf-rich (where N vacancies cost nothing)": {"r²SCAN": 3.17, "PBEsol": 4.77, "RPBE": 2.91, "optB86b-vdW": 4.26}, "N-rich (where Hf vacancies cost nothing)": {"r²SCAN": 2.65, "PBEsol": 3.08, "RPBE": 2.44, "optB86b-vdW": 2.85}}, "binding energy of the lowest pair, eV": {"r²SCAN": 0.37, "PBEsol": 0.21, "RPBE": 0.29, "optB86b-vdW": 0.24}, "activation energy at a fixed concentration of vacancies, eV": {"r²SCAN": 2.28, "PBEsol": 2.87, "RPBE": 2.15, "optB86b-vdW": 2.6}, "r²SCAN binding energy of a pair 5.54 Å apart, partly with the quicker settings, eV": -0.11, "directions": "That barrier is for travel in all three dimensions."}, "rates": {"about": "Each is log₁₀ of a rate in s⁻¹, as ν exp(−E/kT) with that functional's energy. ν is 2.7 THz, the frequency in a sine-shaped well of the limiting hop's r²SCAN height, length and mass. That leaves out the entropy and the number of equivalent hops, which can add two or more decades, and an error of 0.1 eV is 0.75 decades at 400 °C.", "one pair's passages over the highest saddle": {"100 °C": {"r²SCAN": -23.4, "PBEsol": -29.2, "RPBE": -20.5, "optB86b-vdW": -26.0}, "400 °C": {"r²SCAN": -7.4, "PBEsol": -10.7, "RPBE": -5.8, "optB86b-vdW": -8.9}, "800 °C": {"r²SCAN": -0.0, "PBEsol": -2.1, "RPBE": 1.0, "optB86b-vdW": -0.9}}}, "the lowest form, in r²SCAN": {"form": "The guest is on a site of Hf, 0.35 Å from its centre. Empty site: Hf (4.5 Å from the guest).", "guest's nearest atoms' distances, Å": {"N": [1.84, 1.85, 1.85, 1.85]}, "guest's Bader charge, e": 2.9, "guest's Bader volume, Å³": 4.2, "guest's moment, μB": 0.0, "relaxation volume, Å³": -5.9, "atoms around the guest (x y z from it, Å)": "N 1.81 0.24 0.24; N -0.03 -1.83 0.23; N -0.03 0.23 -1.83; N -1.82 0.25 0.25; N -0.03 0.24 2.55; N -0.03 2.55 0.24; Hf -0.04 -2.07 -2.07; Hf 2.28 0.24 -2.01; Hf 2.28 -2.01 0.24; Hf -2.32 0.24 -2.01; Hf -2.32 -2.01 0.24; Hf -0.04 2.53 -2.00; Hf -0.04 -2.00 2.53; Hf 2.22 0.24 2.48; Hf 2.22 2.48 0.24; Hf -2.27 0.25 2.49; Hf -2.27 2.49 0.25"}, "the highest saddle, in r²SCAN": {"on a hop in which": "an atom of Hf moves 3.16 Å", "that atom's nearest atoms' distances, Å": {"N": [1.97, 2.11, 2.15, 2.54]}, "guest's nearest atoms' distances, Å": {"N": [1.82, 1.83, 1.88]}, "guest's Bader charge, e": 1.91, "guest's Bader volume, Å³": 7.4, "guest's moment, μB": 0.0, "relaxation volume, Å³": 3.1, "atoms around the guest (x y z from it, Å)": "N 0.26 -1.78 0.30; N 0.24 0.24 -1.80; N -1.85 0.22 0.26; Hf 0.92 1.83 1.53; N 2.57 0.26 0.43; N 0.31 0.19 2.72; N 0.04 2.82 0.07; Hf -2.04 0.28 -2.00; Hf 0.28 -2.05 -2.00; Hf -2.02 -2.04 0.32; Hf 2.55 0.34 -1.83; Hf -1.95 0.31 2.57; Hf 2.55 -1.99 0.33; Hf 0.32 2.57 -1.99; Hf -2.05 2.55 0.32; Hf 0.28 -2.02 2.60; N -1.98 -2.00 -1.95"}, "run_times": ["r²SCAN relaxation of the perfect supercell, in our DFT code (128 atoms): 129 s on 16 vCPUs (AMD EPYC).", "r²SCAN single points at the full cutoff, on the fine mesh with a search for lower electronic states, and on the coarse mesh, in our DFT code, 5 runs (127 to 128 atoms): 48 to 71 s each on one H100.", "single points in PBEsol, RPBE, optB86b-vdW, in our DFT code, 3 runs (127 to 128 atoms): 206 to 465 s each on 8 vCPUs (AMD EPYC).", "relaxations of a reference crystal or molecule in each functional, in our DFT code, 8 runs (2 to 8 atoms): 6 to 22 s each on 8 vCPUs (AMD EPYC).", "a search for forms and paths with the learned potential PET-OMat-S 1.0, which only proposes structures (127 atoms): 622 s on 8 vCPUs (AMD EPYC).", "a stretch of the search for the lowest path, which is many r²SCAN relaxations and elastic bands, in our DFT code, 3 runs (127 atoms): 320 to 3,362 s each on 16 vCPUs (AMD EPYC, Intel Xeon).", "a search for forms and paths with the learned potential PET-MAD-S 1.6, which only proposes structures (127 atoms): 430 s on 8 vCPUs (Intel Xeon).", "a stretch of the search for the lowest path, which is many r²SCAN relaxations and elastic bands, in our DFT code (127 atoms): 91 s on one H100.", "single points in PBEsol, RPBE, optB86b-vdW, in our DFT code (127 atoms): 52 s on one H100.", "single points in HSE06, in our DFT code (127 atoms): 92 s on one H100.", "a search for single sites' forms with the learned potential PET-OMat-S 1.0, which only proposes structures, 2 runs (127 to 128 atoms): 129 to 274 s each on 4 vCPUs (AMD EPYC, Intel Xeon).", "r²SCAN relaxations of one site, in our DFT code, 2 runs (127 to 128 atoms): 121 to 234 s each on 8 vCPUs (AMD EPYC).", "r²SCAN single points at the full cutoff, on the fine mesh with a search for lower electronic states, and on the coarse mesh, in our DFT code, 2 runs (127 to 128 atoms): 772 to 830 s each on 32 vCPUs (Intel Xeon)."]}